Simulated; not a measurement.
{"formula": "SrAu5Si2Bi", "space_group": "P4/mmm", "property": "electric field gradients and quadrupole couplings", "method": {"name": "r²SCAN", "program": "dft", "known_error": "These runs use's own PAW data, which differ from the ground state's."}, "notes": ["Spin–orbit coupling is left out, which can move the gradients at and beside Au and Bi. In our tests it moved some heavy elements' by next to nothing, and Bi's in Bi₂Se₃ by over half."], "caution": "Some of these results are doubtful; see the notes after them.", "values": {"sites": {"Sr": {"Vzz_1e21_V_per_m2": 3.73, "asymmetry": 0.0, "isotope": "87Sr", "quadrupole_coupling_size_MHz": 27.5, "highest_NQR_line_MHz": 4.59}, "Au1": {"Vzz_1e21_V_per_m2": -60.9, "asymmetry": 0.0, "isotope": "197Au", "quadrupole_coupling_size_MHz": 805, "highest_NQR_line_MHz": 403}, "Au2": {"Vzz_1e21_V_per_m2": -24.7, "asymmetry": 0.33, "isotope": "197Au", "quadrupole_coupling_size_MHz": 327, "highest_NQR_line_MHz": 166}, "Si": {"Vzz_1e21_V_per_m2": -0.81, "asymmetry": 0.0}, "Bi": {"Vzz_1e21_V_per_m2": 18.3, "asymmetry": 0.0, "Vzz_axis": "along c", "isotope": "209Bi", "quadrupole_coupling_size_MHz": 187, "highest_NQR_line_MHz": 31.1}}}, "structure": {"cell": {"a": 4.622, "c": 10.041}, "sites": [["Sr", "1a", 0, 0, 0], ["Au", "1c", 0.5, 0.5, 0], ["Au", "4i", 0, 0.5, 0.3097], ["Si", "2h", 0.5, 0.5, 0.2352], ["Bi", "1b", 0, 0, 0.5]], "relaxed_in": "r²SCAN", "starting_structure": "a calculated one from the Alexandria database"}, "ground_state": {"method": "r²SCAN", "program": "dft", "energy_above_hull_meV_per_atom": 112, "magnetic_order": "none"}, "notes_on_the_results": {"notes": ["The gradients are for atoms at rest. Vzz is the tensor's principal value of largest size. A coupling is the size of eQVzz/h, for the isotope's tabulated quadrupole moment Q (Stone, IAEA, INDC(NDS)-0833, 2021, and for Bi arXiv:2503.19488). A site's number counts its element's sites in the structure's order.", "At Bi, a coarser mesh of k-points changes the gradient by 8%.", "By Löwdin's projections in the DFT code, Bi's p orbital along the axis of Vzz holds 1.05 electrons, and the two across it 1.11 each on average. These counts move charge from anions to cations, so they compare only between sites with like neighbours, and to about 0.03 electron. In our tests an imbalance of under 0.2 electron followed the gradient poorly.", "The gradient at Au1 and Au2 is less sure than the known error says. Those of linear gold(I) were 11 to 38% too small, and those of square-planar gold(III) up to 1.9 mm/s off, most of all where the measured one is near zero.", "At Sr, Au1, Au2 and Si, a coarser mesh of k-points may change the gradient by up to a quarter, or by 0.04 × 10²¹ V/m² where it is small."]}, "run_times": {"this_property": ["r²SCAN single point with electric field gradients (9 atoms, 1,800 k-points): 85 s on 4 vCPUs (Intel Xeon).", "r²SCAN single point with electric field gradients on a coarser k-mesh as a check (9 atoms, 968 k-points): 68 s on 4 vCPUs (Intel Xeon).", "r²SCAN single point (9 atoms, 432 k-points): 26 s on 4 vCPUs (Intel Xeon).", "Together these used 12 vCPU-minutes."]}}